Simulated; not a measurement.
{"formula": "Y8Zn", "space_group": "I4/mmm", "property": "electric field gradients and quadrupole couplings", "method": {"name": "r²SCAN", "program": "dft", "known_error": "In our tests on 74 crystals, none a known magnet or with a U, 83 quadrupole couplings lay typically 10% from the measured ones, but small ones can be far off, and in four salts with nearly degenerate d orbitals Fe's Mössbauer splittings were mostly 1.6 to 3 times too large."}, "notes": ["The gradients are for atoms at rest. Vzz is the tensor's principal value of largest size. A coupling is the size of eQVzz/h, for the isotope's tabulated quadrupole moment Q (Stone, IAEA, INDC(NDS)-0833, 2021). A site's number counts its element's sites in the structure's order."], "caution": "Some of these results are doubtful; see the notes after them.", "structure": {"cell": {"a": 10.695, "c": 4.875}, "sites": [["Y", "8h", 0.3391, 0.3391, 0], ["Y", "8i", 0.3305, 0, 0], ["Zn", "2a", 0, 0, 0]], "relaxed_in": "r²SCAN", "starting_structure": "a calculated one from the Alexandria database"}, "values": {"sites": {"Y1": {"Vzz_1e21_V_per_m2": 2.24, "asymmetry": 0.72}, "Y2": {"Vzz_1e21_V_per_m2": 1.11, "asymmetry": 1.0}, "Zn": {"Vzz_1e21_V_per_m2": -0.81, "asymmetry": 0.24, "Vzz_axis": "along c", "isotope": "67Zn", "quadrupole_coupling_size_MHz": 2.38, "highest_NQR_line_MHz": 0.706}}}, "ground_state": {"method": "r²SCAN", "program": "dft", "energy_above_hull_meV_per_atom": 162, "magnetic_order": "antiferromagnetic"}, "notes_on_the_results": {"notes": ["At Y1 and Y2, a coarser mesh of k-points may change the gradient by up to a quarter, or by 0.04 × 10²¹ V/m² where it is small.", "The gradients are those of the magnetic state, whose order, uneven filling of the orbitals or slight distortion can give a site a gradient or an asymmetry that the structure's symmetry forbids. Where it makes a site's atoms differ, the largest is given. Vzz runs from −1.16 to +2.24 at Y1 and from +0.75 to +1.11 at Y2. An NQR line leaves out the hyperfine field of that order, which would split it.", "Where the asymmetry is near 1, Vzz's sign and axis say little.", "The remaining notes are on the crystal's structure and ground state.", "DFT often gives a metal weak moments that the real one lacks, so this one's may not be real.", "In its magnetic order, a distortion strains the crystal by up to 0.3% and shifts atoms by up to 0.03 Å, which is averaged out in the structure that is given."]}, "run_times": {"this_property": ["r²SCAN single point with electric field gradients, with its SCF unconverged, 2 runs (36 atoms, 96 k-points, spin-polarised): 16 min each on 16 vCPUs.", "r²SCAN single point with electric field gradients (36 atoms, 96 k-points, spin-polarised): 21 min on 32 vCPUs (Intel Xeon).", "r²SCAN single point with electric field gradients (36 atoms, 48 k-points, spin-polarised): 25 min on 16 vCPUs (AMD EPYC).", "Together these used 26 vCPU-hours."]}}